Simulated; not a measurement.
{"formula": "Ba2Ga3Ge", "space_group": "Fmmm", "property": "orbital make-up of the electronic states", "method": {"name": "r²SCAN, with Löwdin's projections of the states", "program": "our DFT code", "known_error": "In our tests on 61 crystals, our DFT code and VASP agreed within 0.05 eV on a centre and 1 point on a share nine times in ten, but another choice of orbitals often changes a share by 10 to 60% of itself, and typically moves a centre by 0.1 eV, or by 0.3 for an early metal's d and 0.7 for a metal's p."}, "notes": ["Our DFT code projects the states on free atoms' orbitals, made orthogonal by Löwdin's method, and our own script averages over energy, so counts and shares are approximate.", "A shell's centre is the mean energy of the middle 80% of its filled states, over all its element's atoms, and its marks are the means around their 10% and 90% points. Its count includes its share of the bonds, so a formally empty shell has one too.", "Energies are from the Fermi level, and states are counted down to −17 eV. A shell may have gaps between its marks, so its centre is a mean and needn't be a level. Weight in a distant band can pull a mark far out, and the centre too.", "Densities of states are of both spins, and are converged to about 5%, except beside narrow peaks and in dips. Those at the Fermi level are averaged over about 0.1 eV, so beside a steep edge they take in its tail.", "The rest of the states lies in shells that aren't named, such as most elements' outer s, or in no orbital, as between the atoms. Most metals' empty p shells aren't projected on, so their neighbours' counts and shares take in part of that weight.", "The empty d shell of Ba is projected on for the shares, and not for the counts.", "The d shell of Ba is wide enough to take in part of the neighbours' states, so its weight at the Fermi level can be too high.", "These states are calculated without spin–orbit coupling, which would split Ba 5p."], "values": {"filled_shells": {"Ba 5p": {"electrons_per_atom": 6.0, "centre_eV": -13.72, "lower_mark_eV": -14.0, "upper_mark_eV": -13.2}, "Ga 4s": {"electrons_per_atom": 1.2, "centre_eV": -6.49, "lower_mark_eV": -9.0, "upper_mark_eV": -3.3}, "Ga 4p": {"electrons_per_atom": 2.6, "centre_eV": -2.37, "lower_mark_eV": -8.2, "upper_mark_eV": -0.4}, "Ge 4s": {"electrons_per_atom": 1.4, "centre_eV": -8.45, "lower_mark_eV": -9.7, "upper_mark_eV": -4.6}, "Ge 4p": {"electrons_per_atom": 3.3, "centre_eV": -2.29, "lower_mark_eV": -6.4, "upper_mark_eV": -0.6}}, "states_at_the_fermi_level_per_eV_per_atom": 0.33, "mean_states_per_eV_per_atom_in_ranges_from_the_fermi_level": {"−1.5 to 0 eV": 0.59, "−0.3 to 0 eV": 0.48, "0 to 0.3 eV": 0.29, "0 to 1.5 eV": 0.37}, "shares_at_the_fermi_level_percent": {"Ba 5d": 46, "Ga 4p": 39, "Ge 4p": 11, "the rest": 3}, "states_at_the_fermi_level_per_eV_per_atom_of_its_element": {"Ba 5d": 0.45, "Ga 4s": 0.003, "Ga 4p": 0.26, "Ge 4s": 0.003, "Ge 4p": 0.22}}, "structure": {"cell": {"a": 8.754, "b": 10.258, "c": 15.136}, "sites": [["Ba", "8f", 0.25, 0.25, 0.25], ["Ba", "8h", 0, 0.24, 0], ["Ga", "8i", 0, 0, 0.3347], ["Ga", "16n", 0.2467, 0, 0.4171], ["Ge", "8i", 0, 0, 0.1674]], "relaxed_in": "r²SCAN", "starting_structure": "a calculated one from the Open Quantum Materials Database"}, "ground_state": {"method": "r²SCAN", "program": "our DFT code", "energy_above_hull_meV_per_atom": 0, "magnetic_order": "none"}, "notes_on_the_results": {"notes": ["Within 1.5 eV of the Fermi level the density of states, per eV and atom and averaged over about 0.1 eV, is highest (0.77) at −1.35 eV. It stays above half of that from −2.48 to −0.03 eV, which reaches beyond those 1.5 eV. Within 1.5 eV of the Fermi level it is lowest (0.28) at +0.10 eV."]}, "run_times": {"this_property": ["Our DFT code, r²SCAN single point with density of states, 2 runs (12 atoms, 6×6×6 k-mesh, 11×11×11 k-mesh for the density of states): 43 to 57 s each on 16 vCPUs (AMD EPYC).", "Of these, the runs added for the analysis of the shells (methods run: r²SCAN) used 15 vCPU-minutes.", "Of these, the runs added for the analysis of the Fermi level (methods run: r²SCAN) used 11 vCPU-minutes.", "A calculation may also rest on runs that weren't added for it."]}}